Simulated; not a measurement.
{"molecule": "HfMe", "what": "The cross section and rate for the ionisation of methylhafnium by electrons, with its polarisability, in the gas", "formula": "CH3Hf", "ligands": {"Me": "methyl"}, "about": "Each species is calculated as one molecule in vacuum, in its lowest form found. Molecules are chosen to fill series, and some have never been made.", "series": ["The ions of MMe, in the gas", "The ions of HfX, in the gas", "The ions of HfCpₙMe, in the gas", "The ions of Hf(MeCp)ₙMe, in the gas", "The ions of HfMeₙ, in the gas", "The ions of HfMeFₙ, in the gas", "The ions of HfMeClₙ, in the gas", "The ions of HfMe(NMe2)ₙ, in the gas"], "method": {"structure": "The lowest form found of the neutral, a doublet, from starts that the learned potential OrbMol-v2 proposed. It was relaxed in ωB97X-D3(BJ), in PySCF.", "cross_section": "The binary-encounter-Bethe (BEB) model of Kim and Rudd (Phys. Rev. A 50, 3954), a formula with no fitted constant, on the binding and kinetic energies of Hartree–Fock orbitals from PySCF 2.15.1. Those are in def2-TZVP. The level with the largest share (77%) of the orbital that ωB97X-D3(BJ)'s ion lacks is moved to ωB97M-V's vertical ionisation energy, as is any that lies above that, and the others keep Hartree–Fock's energies, which are often too deep. The rates depend strongly on those levels, so they're rougher than the peak. It's the total over all the ions that a collision gives, but leaves out excitation followed by autoionisation. Orbitals of like energies are listed together. Atoms beyond Ne have that basis uncontracted, and SBKJC core potentials, after Huo and Kim (Chem. Phys. Lett. 319, 576). Ionisation from those cores is left out.", "on_G₀W₀'s_levels": "The same sum, on ωB97X-D3(BJ)'s orbitals in that basis, with their binding energies from PySCF's G₀W₀ (density-fitted, by analytic continuation), and with no level moved. Each estimates a band of the photoelectron spectrum, without spin–orbit coupling, though beyond about 20 eV a real band often breaks up into satellites. Levels that DFT puts deeper than 40 eV only keep DFT's energies, and are marked so. A level's make-up is Löwdin's, in the free atoms' orbitals. Each spin has levels of its own, which only roughly stand for the ion's multiplets.", "dipole_and_polarisability": "ωB97M-V without its VV10 term, in PySCF, with all electrons in x2c-TZVPPall and diffuse functions. The polarisability is the electronic part alone, from the dipole in small static fields."}, "checks_against_measurements": ["On 1 measured peak cross section of a transition metal's compound, BEB on Hartree–Fock's levels is off by 0.30 Å² (2.0%), but that is too few to judge. BEB on G₀W₀'s levels is off by 9.7%.", "The rates, and the cross sections away from the peak, aren't checked.", "On 23 measured first photoelectron bands of transition metals' compounds (mostly closed shells), G₀W₀ is off by a mean of 0.25 eV (2.6%) and at most 0.7 eV, which passes the limit of 5% that was set beforehand. Their deeper levels aren't checked.", "On 16 measured polarisabilities (of hydrides, halides, three metallocenes and OsO4), ωB97M-V is off by a mean of 0.31 Å³ (3.6%), which passes the limit of 6% that was set beforehand, as do its trends. It had no case like this one, so this counts as unchecked."], "doubts": ["Some of these results are doubtful; see the notes after them."], "vertical_ionisation_energy_eV": {"ωB97M-V": 6.43, "PBE0-D3(BJ)": 6.39, "r²SCAN-D4": 6.35, "B2GP-PLYP-D3(BJ)": 6.41, "CCSD(T)": 6.51}, "Hartree–Fock_orbitals_[binding_eV,kinetic_eV,electrons]": [[6.3, 12.0, 1, "moved to the ionisation energy"], [7.3, 15.4, 1], [7.7, 32.8, 1, "moved to the ionisation energy"], [11.0, 29.7, 2], [14.7, 24.7, 4], [24.7, 33.1, 2], [43.5, 44.1, 2], [44.6, 43.4, 2], [45.4, 43.0, 2], [81.3, 33.1, 2], [304.2, 435.9, 2]], "BEB_cross_section_Å²": {"8 eV": 0.967, "10 eV": 2.33, "12 eV": 3.52, "15 eV": 5.03, "20 eV": 7.13, "30 eV": 9.2, "50 eV": 10.1, "70 eV": 9.84, "100 eV": 9.02, "200 eV": 6.66, "500 eV": 3.74, "1000 eV": 2.23}, "its_peak": {"eV": 52, "Å²": 10.1}, "BEB_rate_coefficient_for_Maxwellian_electrons_m³_per_s": {"kT = 2 eV": {"value": 2.4e-15, "with_the_methods'_highest_and_lowest_ionisation_energies": [2.3e-15, 2.6e-15]}, "kT = 3 eV": {"value": 1e-14, "with_the_methods'_highest_and_lowest_ionisation_energies": [9.7e-15, 1e-14]}, "kT = 5 eV": {"value": 3.6e-14, "with_the_methods'_highest_and_lowest_ionisation_energies": [3.5e-14, 3.7e-14]}, "kT = 10 eV": {"value": 1.1e-13, "with_the_methods'_highest_and_lowest_ionisation_energies": [1.1e-13, 1.2e-13]}}, "on_G₀W₀'s_levels": {"G₀W₀_levels_[binding_eV,kinetic_eV,electrons,make-up]": [[6.2, 33.0, 1, "96% Hf 5d"], [6.4, 14.0, 1, "78% Hf 6s"], [7.1, 16.0, 1, "73% Hf 6s, 21% Hf 5d"], [10.3, 29.8, 2, "67% C 2p"], [13.8, 25.2, 4, "57% C 2p, 37% H 1s"], [21.6, 33.8, 2, "51% C 2s, 41% H 1s"], [40.5, 43.6, 4, "99% Hf 5p", "DFT's"], [41.0, 43.5, 2, "100% Hf 5p", "DFT's"], [73.0, 33.7, 2, "99% Hf 5s", "DFT's"], [278.4, 435.5, 2, "99% C 1s", "DFT's"]], "BEB_cross_section_Å²": {"8 eV": 1.07, "10 eV": 2.43, "12 eV": 3.73, "15 eV": 5.4, "20 eV": 7.6, "30 eV": 9.82, "50 eV": 10.8, "70 eV": 10.5, "100 eV": 9.64, "200 eV": 7.12, "500 eV": 3.99, "1000 eV": 2.37}, "its_peak": {"eV": 52, "Å²": 10.8}, "BEB_rate_coefficient_for_Maxwellian_electrons_m³_per_s": {"kT = 2 eV": 2.6e-15, "kT = 3 eV": 1.1e-14, "kT = 5 eV": 3.8e-14, "kT = 10 eV": 1.2e-13}, "agreement": "Its first level, at 6.19 eV, is 2% below ωB97M-V's vertical ionisation energy without its spin–orbit shift. Its peak is 7% above that on Hartree–Fock's levels, and its rate at kT = 3 eV is 7% above theirs."}, "in_ωB97M-V": {"dipole_moment_D": 0.66, "mean_polarisability_Å³": 15.6}, "atoms_in_ωB97X-D3(BJ)_Å": "Hf 0.000 0.000 0.000; C 0.447 1.920 -0.901; H 0.464 1.847 -1.997; H 1.434 2.267 -0.561; H -0.301 2.673 -0.617", "notes_on_the_results": {"doubts": ["In ωB97M-V, HfMe⁺ at the neutral's structure is a mixture of spins (⟨S²⟩ is 0.38, against 0.00 for a pure singlet), and no energy is corrected for that."]}, "run_times": ["ωB97X-D3(BJ) relaxations of a neutral species, with its vibrations, and its single points in four functionals and with spin–orbit coupling, and its ions at that structure, its Hartree–Fock orbitals and its dipole in small fields, in PySCF (5 atoms): 586 s on 4 vCPUs (AMD EPYC).", "ωB97X-D3(BJ) single points of a neutral and its cation, with the neutral's Hartree–Fock orbitals and G0W0 levels, in PySCF (5 atoms): 19 s on 4 vCPUs (AMD EPYC)."]}